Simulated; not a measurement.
{"formula": "La2Ti2SiO9", "space_group": "C2/m", "property": "point defect", "of": {"defect": "Si on Ti's site", "site": ["Ti", "4g", 0, 0.2412, 0]}, "method": {"name": "HSE06 supercell at one k-point, with the atoms held where r²SCAN left them after a search in PBEsol, and corrected for its size", "program": "VASP 6.6.1, with our DFT code for the band gap and the permittivities, and pydefect 0.10.1 for the correction"}, "notes": ["An electron that might trap itself beside it wasn't sought. This Si has no valence electron left to give once the defect's charge is 0, so at +2 the further holes are on the host's atoms. Only the nearest neighbours are listed, so longer bonds may be left out.", "In such a compound of Ti, HSE06's gap may be too wide as well as too narrow, and the levels' depths err with it.", "The remaining notes are on the crystal's structure and ground state.", "In a wide-gap oxide of Ti, V, Nb, Ta, Mo or W, the gap in r²SCAN is typically 0 to 15% below the measured edge of absorption, by our tests."], "caution": "Some of these results are doubtful; see the notes after them.", "structure": {"cell": {"a": 17.025, "b": 5.744, "c": 7.66, "beta": 111.09}, "sites": [["La", "4i", 0.1057, 0, 0.6947], ["La", "4i", 0.2114, 0, 0.3042], ["Ti", "4g", 0, 0.2412, 0], ["Ti", "4i", 0.4187, 0, 0.5523], ["Si", "4i", 0.3382, 0, 0.0208], ["O", "4h", 0, 0.2783, 0.5], ["O", "4i", 0.0242, 0, 0.1779], ["O", "4i", 0.2451, 0, 0.8695], ["O", "4i", 0.3463, 0, 0.2368], ["O", "4i", 0.4726, 0, 0.814], ["O", "8j", 0.1169, 0.2576, 0.0126], ["O", "8j", 0.1605, 0.2604, 0.4819]], "relaxed_in": "r²SCAN", "starting_structure": "a measured one from the Crystallography Open Database"}, "values": {"host_band_gap_eV": 4.25, "stable_charges": null, "transition_levels": [{"charges": "+2/+1", "above_valence_band_eV": null, "below_conduction_band_eV": null}, {"charges": "+1/0", "above_valence_band_eV": null, "below_conduction_band_eV": null}]}, "ground_state": {"method": "r²SCAN", "program": "our DFT code", "energy_above_hull_meV_per_atom": 0, "magnetic_order": "none"}, "notes_on_the_results": {"notes": ["Charges from +4 to −2 were calculated, in a supercell of 84 atoms whose images lie 9.6 Å apart. There, at one mean-value k-point, away from Γ, VASP relaxed 22 defect structures with PBEsol, and then, with r²SCAN, the best at each charge that the defect held. A relaxation stops, often at its first step in the second functional, once it is predicted to gain under 4 meV more in the first or 8 meV in the second, and that gain is counted. One that runs out of steps may have up to 50 meV left. The size correction (after Kumagai and Oba) uses a static permittivity of 26 to 40 by axis. Of two sites it is on the one that is lowest at a charge of 0, by 0.56 eV in PBEsol. Its other charges were started only there, and on another site its levels may differ.", "VASP then ran HSE06 on three of the defect's structures and on the perfect cell, with the atoms held. Those are the states that were stable in r²SCAN or might become so, and the hybrid hasn't tested any other charge. The valence-band top is the perfect cell's highest level, moved by r²SCAN's step from its k-point to the true top, and the gap of 4.3 eV is HSE06's by our DFT code.", "The study in r²SCAN has these doubts. A hole traps itself beside it by 0.84 eV, and in the perfect crystal by 0.75 eV, so the defect hardly binds it, and the energy and levels at a charge of +1 aren't counted. The hybrid ran only on its structures, so a level beside a charge of +1 isn't settled here either.", "As the Fermi level rises through the gap, the defect's charge seems to go from +2 to +1, then 0. (+2/+1) isn't settled, and came out 0.56 eV above the valence-band top and 3.70 eV below the conduction-band bottom. (+1/0) isn't settled, and came out 0.56 eV above the valence-band top and 3.69 eV below the conduction-band bottom. No negative state was found to be stable in the gap.", "Counting from the valence-band top, the study from r²SCAN's energies, in the same gap, has (+1/0) at 0.84 eV. That study's energy at a charge of +1 isn't plain r²SCAN's, whose self-interaction tends to spread a carrier. The trapped hole's energy is taken from its orbital, as calculated in the same structure without that carrier. Not all of that study's levels are settled.", "At a charge of 0, it has 6 O at 1.78 to 1.81 Å, where Ti had 6 O at 1.88 to 1.99 Å. At a charge of +1, with one unpaired electron and 88% of the atoms' spin on two O, it has 6 O at 1.76 to 1.80 Å, where Ti had 6 O at 1.88 to 1.99 Å. At a charge of +2, it has 6 O at 1.69 to 1.79 Å, where Ti had 6 O at 1.88 to 1.99 Å, and lies 0.4 Å off the site.", "At a charge of +2, HSE06 leaves a force of 0.8 eV/Å, net of any in the perfect cell, on an atom, so that state might gain up to some tenths of an eV by relaxing. With self-interaction taken out, the study in r²SCAN traps a hole 0.84 eV from the valence-band top, at a charge of +1. Methods can differ by half an eV or more on such a carrier, even on one structure."], "on_the_method": {"known_error": "This sort of defect wasn't checked systematically, but donors' levels deeper than 0.1 eV were 0.3 eV from measured ones on average, and anion vacancies' 0.5 eV."}}, "run_times": {"this_property": ["Our DFT code, r²SCAN single point (28 atoms, 36 k-points): 7 s on 16 vCPUs (AMD EPYC).", "Our DFT code, HSE06 single point with band energies (28 atoms, 16 k-points, bands at 2 k-points): 2.2 min on 16 vCPUs (AMD EPYC).", "Our DFT code, r²SCAN single point with band energies (28 atoms, 60 k-points, bands at 4 k-points): 20 s on 4 vCPUs (AMD EPYC 9R45).", "Our DFT code, r²SCAN DFPT Γ-point phonons, permittivity and Born charges with their ground state (28 atoms, 36 k-points, further k-points of its own for the field's response): 93 s on 16 vCPUs (AMD EPYC).", "pydefect, finite-size charge corrections, 30 runs: 2 to 7 s each on 4 vCPUs, summing to 81 s.", "Its runs, timed or not, include those on the perfect crystal, and the semilocal search for the defect's structures."]}}